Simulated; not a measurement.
{"formula": "NbO(PO4)", "space_group": "P4/n", "property": "lattice thermal conductivity", "of": {"temperature_K": 600}, "method": {"name": "the phonons' Boltzmann equation with three-phonon, four-phonon and isotope scattering, and wave-like tunnelling between branches, on forces from r²SCAN", "program": "The DFT code, phono3py 4.13 and FourPhonon 1.3, with our own scripts for the force constants", "known_error": "In our test of r²SCAN near 300 K on 44 crystals that are bonded in three dimensions, it lay typically 13% above single crystals' measured values and 50% above polycrystals', and one in ten was off by a factor of 2."}, "notes": ["The conductivity is a mean over directions, for the perfect lattice as it is at 0 K, whether or not that survives to this temperature.", "The force constants were fitted to the forces in 100 randomly displaced supercells, with Born charges found by perturbation theory with r²SCAN.", "The strongest bonds set the cubic forces' share, which says little of a loosely held atom.", "The carriers' medians are weighted by the heat that each mode carries, and that of the free path needn't be the product of the other two. These medians follow whichever modes still carry the heat, so more scattering can raise them.", "Branches are counted from the lowest at each wavevector.", "The phonons' mesh has 539 wavevectors, and a listed mode's share of the heat is that of all its equivalent wavevectors together. The modes nearest Γ also stand for the longer waves that the mesh misses, so their shares, and those of the lowest frequencies, depend on the mesh. The four-phonon rates are sampled at random, so the lifetime and share of a mode that is scattered mostly that way can be far off.", "Tunnelling between branches is in the conductivity, and is left out of the shares of the heat and of the medians.", "An element's sites are numbered in the order in which the structure lists them.", "Wavevectors q are in the reciprocal axes of the conventional cell.", "The remaining notes are on the crystal's structure and ground state.", "In a wide-gap oxide of Ti, V, Nb, Ta, Mo or W, the gap in r²SCAN is typically 0 to 15% below the measured edge of absorption, by our tests."], "values": {"conductivity_W_per_m_K": 4.7, "conductivity_by_axis_W_per_m_K": {"a": 5.2, "b": 5.2, "c": 3.7}, "isotopically_pure_conductivity_W_per_m_K": 4.7, "conductivity_in_100_nm_grains_W_per_m_K": 3.9, "conductivity_by_axis_within_one_100_nm_grain_W_per_m_K": {"a": 4.3, "b": 4.3, "c": 3.2}, "frequency_below_which_heat_is_carried_in_100_nm_grains_cm-1": {"50%": 126, "90%": 823}, "percent_of_heat_by_the_lowest_three_branches_in_100_nm_grains": 45, "lattice_thermal_diffusivity_mm2_per_s": 1.6, "isochoric_heat_capacity_MJ_per_m3_K": 2.96, "heat_carriers": {"median_free_path_nm": 8.0, "median_speed_km_per_s": 3.5, "median_lifetime_ps": 2.3, "percent_of_heat_capacity_that_carries_half_the_heat": 2.4}, "frequency_below_which_heat_is_carried_cm-1": {"50%": 104, "90%": 791}, "percent_of_heat_by_frequency_cm-1": {"0 to 100": 49, "100 to 200": 25, "200 to 300": 6, "300 to 400": 3, "400 to 500": 4, "500 to 600": 1, "600 to 700": 1, "700 to 800": 2, "800 to 900": 7, "over 900": 3}, "percent_of_heat_by_branch": {"1": 25, "2": 23, "3": 5, "4": 5, "5": 6, "6": 6, "7 to 42": 30}, "modes_that_carry_the_most_heat": [{"branch": 2, "at": "q = (1/7, 0, 0)", "equivalent_wavevectors": 4, "frequency_cm-1": 29, "speed_km_per_s": 3.8, "lifetime_ps": 50, "percent_of_heat": 5.7}, {"branch": 1, "at": "q = (1/7, 0, 1/11)", "equivalent_wavevectors": 8, "frequency_cm-1": 38, "speed_km_per_s": 3.5, "lifetime_ps": 23, "percent_of_heat": 3.9}, {"branch": 1, "at": "q = (1/7, 0, 0)", "equivalent_wavevectors": 4, "frequency_cm-1": 26, "speed_km_per_s": 3.6, "lifetime_ps": 34, "percent_of_heat": 3.6}, {"branch": 2, "at": "q = (1/7, 0, 1/11)", "equivalent_wavevectors": 8, "frequency_cm-1": 43, "speed_km_per_s": 4.2, "lifetime_ps": 8.3, "percent_of_heat": 1.9}, {"branch": 1, "at": "q = (1/7, 1/7, 0)", "equivalent_wavevectors": 4, "frequency_cm-1": 37, "speed_km_per_s": 3.7, "lifetime_ps": 19, "percent_of_heat": 1.7}, {"branch": 2, "at": "q = (1/7, 1/7, 0)", "equivalent_wavevectors": 4, "frequency_cm-1": 57, "speed_km_per_s": 5.1, "lifetime_ps": 8.8, "percent_of_heat": 1.6}, {"branch": 2, "at": "q = (0, 0, 1/11)", "equivalent_wavevectors": 2, "frequency_cm-1": 24, "speed_km_per_s": 3.1, "lifetime_ps": 36, "percent_of_heat": 1.4}, {"branch": 1, "at": "q = (0, 0, 1/11)", "equivalent_wavevectors": 2, "frequency_cm-1": 24, "speed_km_per_s": 3.1, "lifetime_ps": 36, "percent_of_heat": 1.4}], "heat_capacity_weighted_anharmonic_linewidth_percent_of_frequency": 3.1, "cubic_forces_at_classical_thermal_displacements_percent_of_harmonic": 18, "four_phonon_percent_of_heat_carrying_phonons_scattering": 24, "tunnelling_percent_of_conductivity": 9}, "structure": {"origin_choice": 2, "cell": {"a": 6.419, "c": 4.103}, "sites": [["Nb", "2c", 0.25, 0.25, 0.2813], ["P", "2a", 0.25, 0.75, 0], ["O", "2c", 0.25, 0.25, 0.7098], ["O", "8g", 0.0561, 0.7302, 0.786]], "relaxed_in": "r²SCAN", "starting_structure": "a measured one from the Crystallography Open Database"}, "ground_state": {"method": "r²SCAN", "program": "dft", "energy_above_hull_meV_per_atom": 0, "magnetic_order": "none"}, "notes_on_the_results": {"notes": ["The conductivity would be 40% higher without four-phonon scattering, and 1% lower in the relaxation-time approximation.", "Our own correction for the longest sound waves, which phono3py's mesh samples poorly, gives 9% of the conductivity.", "The grains' walls are taken to scatter every phonon. The conductivity in grains includes 0.44 W/(m K) of tunnelling, which was calculated again with the walls' scattering added to the modes' widths. The values by axis within one grain include tunnelling.", "Tunnelling isn't calculated again for the mean values without four-phonon scattering and with one isotope of each element, but is held at 0.43 W/(m K).", "By the fitted force constants, the lowest optical mode at Γ is 71 cm⁻¹, moving the atoms mostly perpendicular to c, with 98% of its kinetic energy on O (97% on O2); and the lowest mode of the waves that double the cell, at Z, is 68 cm⁻¹, moving the atoms mostly perpendicular to c, with 43% of its kinetic energy on O (39% on O2), 39% on Nb and 18% on P. A mode can be low because its atoms are heavy, so these shares needn't show which atom is held most loosely.", "A separate calculation of its harmonic spectrum, by frozen waves, found no imaginary mode at its own wavevectors."]}, "run_times": {"this_property": ["Drawing of randomly displaced supercells: 1 s on 4 vCPUs (AMD EPYC).", "r²SCAN single point, 54 runs: from 13 s (56 atoms, 4 k-points) to 24 s (70 atoms, 4 k-points) on 4 vCPUs (AMD EPYC), summing to 17 min.", "r²SCAN single point, 50 runs: from 6 s (56 atoms, 2×2×2 k-mesh) to 15 s (70 atoms, 10 k-points) on 16 vCPUs, summing to 8.1 min.", "r²SCAN DFPT permittivity and Born charges with their ground state (14 atoms, 54 k-points, further k-points of its own for the field's response): 17 s on 16 vCPUs (AMD EPYC).", "phono3py and FourPhonon, phonon Boltzmann transport with three-phonon scattering and randomly sampled four-phonon processes, after a fit of force constants to given forces (14 atoms, 539 three-phonon q-points): 4.9 min on 16 vCPUs (AMD EPYC).", "Together these used 4.6 vCPU-hours."]}}